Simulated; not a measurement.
{"film": "amorphous InGaZnO₄ of low density (5.53 g/cm³)", "defect": "one H in an oxygen vacancy", "method": "Plane-wave PAW DFT in VASP 6.6.1, with the potentials In_d, Ga_d_GW, Zn, O and H, at 450 eV, in a periodic amorphous cell of about 72 metal atoms, made self-consistent at the one k-point (¼, ¼, ¼). Each run begins with a rough one in PBEsol, which in a charged cell gives a BRMIX warning, as it starts from neutral atoms. Every run is a single point at a structure that r²SCAN relaxed in our DFT code, in a cell that a learned potential had quenched. A defect's structure is a minimum from a search about one site. It needn't be the lowest there, nor its charge the stable one. The cell has one defect for about 100 O, and a uniform background cancels any charge. Its O are matched to the perfect film's by the least movement, which also names any vacant site, and a distance from the defect is from the nearest of that site and its H. r²SCAN and LAK are meta-GGAs, and HSE06 is a screened hybrid. A hyperfine coupling, as ESR or ENDOR sees it, is between the cell's one unpaired electron and a nucleus, with the atoms at rest, scalar relativity and no spin–orbit coupling. It has an isotropic (Fermi contact) part and a dipolar one, and its principal values include both. The core's polarisation is included for O, and left out for the metals. The nuclear g-factors are 5.586 for ¹H, −0.758 for ¹⁷O, 1.231 for ¹¹⁵In, 1.344 for ⁶⁹Ga and 0.350 for ⁶⁷Zn, from PySCF's table. An atom's spin is that within its own sphere, so the atoms' spins add up to less than one, and H's small sphere holds only about 37% of a neutral H atom's. The spread is the share of the atoms over which the spin lies, by the participation ratio of their spins' sizes. The pattern's standard deviation is that in field of all the ESR lines together, resolved splittings included, from the couplings of all the cell's In, Ga and H, taken as those isotopes, over all directions, at a g of 2 and in a much greater field. It isn't one line's width, and where one nucleus gives most of it, ESR may see separate lines. In, Ga and Zn count as bonded to O within 2.65, 2.35 and 2.5 Å, and to H within 2.45, 2.2 and 2.25, and H to O within 1.3.", "film's_making": "The film is modelled by 8 cubic, periodic and stoichiometric cells of 168 atoms, with no surface and no hydrogen of their own. A learned potential cooled each from a melt, at 10 K/ps from 1,900 to 700 K, in a swollen box that it then released, which left it less dense, with wider voids. r²SCAN relaxed the cells to zero pressure, though a cube keeps a shear stress of about 1 GPa, and aged them: it put a vacancy (neutral, and +2) or a proton at each O, or a hydride beside each metal atom, relaxed, undid that and relaxed again, and kept any form that was over 0.04 eV lower with no O–O or metal–metal bond. A wider search can still find lower ones. A sputtered or ALD film isn't made so, and its structure may differ.", "known_errors": "Such a form is almost never the stable one, and many sites have none. Of about 2,100, 99% lay over the mean of the two neighbouring charges in HSE06, and a neutral H atom by 1.7 to 3.2 eV. In eight small radicals in r²SCAN, each element's largest principal values were on average within 3% of those of PySCF with all electrons. In another, whose spin lies in a p orbital of O, r²SCAN's isotropic part there was 50% too large, and HSE06's 4%. At a Zn with spin in its d shell, the core's term that is left out can exceed the isotropic coupling. In six defects' cells in r²SCAN, four k-points moved the largest isotropic coupling by at most 3%, though in three the gap closed, so a larger cell, which wasn't tried, might not hold the electron so. LAK's and HSE06's values are at r²SCAN's structure, and would differ at their own. No second code has repeated a film.", "lab_check": "Against the largest principal values at ten nuclei, of interstitial Zn in ZnSe, H in CaF₂, muonium in MgO and the radicals ZnH, GaO and InO, HSE06's median miss was 5%, with eight within 30%, which passes our bars of 15% and three quarters. r²SCAN's was 5%, and LAK's 6%. But the only Ga and In among them, in GaO and InO, were 46 and 68% too small in HSE06, 30 and 44% in r²SCAN, and 10 and 12% in LAK. We found no measured coupling of a vacancy, or in a film.", "series": "Hyperfine couplings: single H atoms in oxygen vacancies in amorphous InGaZnO₄ of low density (5.53 g/cm³)", "cell": {"name": "cell 4, site 114", "atoms_with_no_defect": "In24 Ga24 Zn24 O96", "side_Å": 13.16, "film's_density_g/cm³": 5.53}, "charge": "0", "hydrogen_is": "H on metal", "metals_about_the_vacant_site_in_the_perfect_film": "InGa2Zn", "atoms_within_4_Å_of_the_defect_or_described_below,_by_their_numbers_in_this_cell,_xyz_in_Å": "the vacant site: -0.13 -0.36 0.25; H 167: 0.00 0.00 0.00; Ga 35: 1.41 -0.39 -0.59; O 147: -2.27 -0.89 0.14; In 22: 0.89 0.01 2.48; Ga 24: -2.30 0.91 -0.48; O 134: 2.26 -0.81 1.04; Zn 66: -1.54 -2.32 -0.79; O 105: 2.19 1.20 -1.24; O 96: 0.03 1.83 2.12; O 128: -1.21 2.17 -1.37; O 77: 1.43 -1.46 -2.04; Zn 69: 0.76 2.44 -1.68; O 94: -0.02 -1.67 3.13; Zn 53: -1.58 -2.39 2.40; O 156: -2.96 1.38 1.17; Ga 33: -1.81 2.08 2.37; O 104: -0.29 -3.66 -1.30; In 8: -0.38 -1.63 -3.27; O 98: -1.98 -3.63 0.94; Zn 57: -3.89 -0.82 1.39; Zn 65: -0.26 -0.84 -6.28; In 18: 1.58 -3.73 -5.82", "about_this_form": ["In r²SCAN this form's highest filled level lies over the conduction edge or within 0.3 eV of it, so in a larger cell the band may take its electrons."], "electrons": "one more than O²⁻, OH⁻, H⁻ and H₂ need", "spin's_spread": {"r²SCAN": 0.036, "LAK": 0.033, "HSE06": 0.028}, "atom_with_the_most_spin_in_its_sphere": {"r²SCAN": "In 8", "LAK": "In 8", "HSE06": "In 8"}, "nuclei,_which_are_any_H_and_the_atoms_with_the_most_spin_or_contact_density": [{"nucleus": "¹H of atom 167", "neighbours_(and_how_many_O_each_metal_has)": "Ga at 1.58 Å (3 O); nearest O at 2.44 and 2.61 Å", "spin_in_s,_p_and_d": {"r²SCAN": "0.004 0.000 0.000", "LAK": "0.003 0.000 0.000", "HSE06": "0.003 0.000 0.000"}, "isotropic_coupling_MHz": {"r²SCAN": 14.3, "LAK": 13.5, "HSE06": 11.1}, "principal_values_MHz": {"r²SCAN": [12.5, 13.5, 16.8], "LAK": [11.7, 12.6, 16.1], "HSE06": [9.1, 10.0, 14.1]}}, {"nucleus": "¹¹⁵In of atom 8", "neighbours": "O at 2.13, 2.13, 2.16 and 2.20 Å; nearest metal Zn at 2.82 Å", "from_the_defect_Å": 3.67, "in_the_perfect_film": "O at 2.11, 2.13, 2.14, 2.15 and 2.17 Å; nearest metal Zn at 3.06 Å", "moved_from_there_Å": 0.05, "spin_in_s,_p_and_d": {"r²SCAN": "0.142 0.094 0.002", "LAK": "0.155 0.104 -0.001", "HSE06": "0.173 0.099 0.005"}, "isotropic_coupling_MHz": {"r²SCAN": 4438, "LAK": 4645, "HSE06": 4869}, "principal_values_MHz": {"r²SCAN": [4344, 4346, 4624], "LAK": [4540, 4544, 4849], "HSE06": [4763, 4767, 5078]}}, {"nucleus": "¹⁷O of atom 104", "neighbours_(and_how_many_O_each_metal_has)": "Ga at 1.81 Å (4 O), Zn at 1.90 Å (4 O), Zn at 1.93 Å (4 O)", "from_the_defect_Å": 3.65, "in_the_perfect_film": "Ga at 1.81 Å (4 O), Zn at 1.91 Å (4 O), Zn at 1.94 Å (4 O)", "moved_from_there_Å": 0.13, "spin_in_s,_p_and_d": {"r²SCAN": "0.007 0.050 0.000", "LAK": "0.007 0.050 0.000", "HSE06": "0.007 0.050 0.000"}, "isotropic_coupling_MHz": {"r²SCAN": -60.4, "LAK": -62.3, "HSE06": -61.6}, "principal_values_MHz": {"r²SCAN": [-50.5, -50.7, -80.0], "LAK": [-52.9, -53.2, -80.9], "HSE06": [-51.4, -51.6, -81.9]}}, {"nucleus": "¹⁷O of atom 77", "neighbours_(and_how_many_O_each_metal_has)": "Ga at 1.80 Å (3 O), Zn at 1.98 Å (4 O), In at 2.20 Å (4 O)", "from_the_defect_Å": 2.89, "in_the_perfect_film": "Ga at 1.80 Å (4 O), Zn at 1.99 Å (4 O), In at 2.17 Å (5 O)", "moved_from_there_Å": 0.11, "spin_in_s,_p_and_d": {"r²SCAN": "0.005 0.050 0.000", "LAK": "0.005 0.050 0.000", "HSE06": "0.006 0.053 0.000"}, "isotropic_coupling_MHz": {"r²SCAN": -42.9, "LAK": -44.5, "HSE06": -46.0}, "principal_values_MHz": {"r²SCAN": [-33.1, -33.1, -62.6], "LAK": [-35.3, -35.4, -62.9], "HSE06": [-35.3, -35.4, -67.2]}}, {"nucleus": "⁶⁷Zn of atom 66", "neighbours": "O at 1.86, 1.90, 2.17 and 2.21 Å; nearest metal Zn at 2.75 Å", "from_the_defect_Å": 2.64, "in_the_perfect_film": "O at 1.94, 1.98, 2.00 and 2.02 Å; nearest metal Zn at 2.94 Å", "moved_from_there_Å": 0.82, "spin_in_s,_p_and_d": {"r²SCAN": "0.002 0.014 0.029", "LAK": "0.001 0.015 0.028", "HSE06": "0.004 0.017 0.026"}, "isotropic_coupling_MHz": {"r²SCAN": 7.6, "LAK": 2.2, "HSE06": 13.0}, "principal_values_MHz": {"r²SCAN": [-1.6, 7.2, 17.1], "LAK": [1.3, -7.3, 12.5], "HSE06": [4.1, 11.8, 23.1]}}, {"nucleus": "⁶⁷Zn of atom 65", "neighbours": "O at 1.94, 1.99, 2.04 and 2.35 Å; nearest metal Ga at 2.96 Å", "from_the_defect_Å": 6.34, "in_the_perfect_film": "O at 1.96, 1.99, 2.06 and 2.26 Å; nearest metal Ga at 2.92 Å", "moved_from_there_Å": 0.08, "spin_in_s,_p_and_d": {"r²SCAN": "0.004 0.000 0.001", "LAK": "0.004 0.000 0.001", "HSE06": "0.003 0.000 0.001"}, "isotropic_coupling_MHz": {"r²SCAN": 18.6, "LAK": 15.8, "HSE06": 13.7}, "principal_values_MHz": {"r²SCAN": [18.4, 18.5, 19.1], "LAK": [15.5, 15.6, 16.3], "HSE06": [13.5, 13.6, 14.1]}}, {"nucleus": "¹¹⁵In of atom 18", "neighbours": "O at 2.09, 2.10, 2.17, 2.21, 2.32 and 2.40 Å; nearest metal Zn at 3.06 Å", "from_the_defect_Å": 7.09, "in_the_perfect_film": "O at 2.09, 2.09, 2.18, 2.20, 2.32 and 2.41 Å; nearest metal Zn at 3.06 Å", "moved_from_there_Å": 0.04, "spin_in_s,_p_and_d": {"r²SCAN": "0.002 0.000 0.000", "LAK": "0.002 0.000 0.000", "HSE06": "0.002 0.000 0.000"}, "isotropic_coupling_MHz": {"r²SCAN": 59.5, "LAK": 44.2, "HSE06": 43.5}, "principal_values_MHz": {"r²SCAN": [59.1, 59.3, 60.2], "LAK": [43.8, 43.9, 45.0], "HSE06": [43.0, 43.2, 44.3]}}], "ESR_pattern's_standard_deviation_mT": {"whole": {"r²SCAN": 455.7, "LAK": 476.9, "HSE06": 499.9}, "without_the_nucleus_that_adds_most": {"r²SCAN": 11.5, "LAK": 8.2, "HSE06": 6.5}}, "run_times": ["r²SCAN single point with spin, and hyperfine couplings, in VASP (168 atoms): 1,577 s on 16 vCPUs (Intel Xeon).", "LAK single point with spin, and hyperfine couplings, in VASP (168 atoms): 2,810 s on 16 vCPUs (AMD EPYC).", "HSE06 single point with spin, and hyperfine couplings, in VASP (168 atoms): 5,070 s on 32 vCPUs (AMD EPYC)."]}